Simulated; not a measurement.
{"formula": "Ba3Er2P4S16", "space_group": "Pbcn", "property": "a calculation that gave no result", "of": "the band gap in LAK, TASK, mTASK or HLE17, semilocal stand-ins for a hybrid", "method": {"name": "a meta-GGA made for gaps, starting from the crystal as relaxed in r²SCAN", "program": "VASP 6.6.1", "settings": {"functional": "LAK"}, "in_general": "Each meta-GGA is self-consistent on the ground state's structure and magnetic order, without spin–orbit coupling. Against measured gaps, our mean signed errors for s–p semiconductors and for insulators over 4.5 eV were: TASK +0.1 and −0.5 eV, mTASK +0.4 and +0.5, LAK −0.2 and −2.4, HLE17 −0.3 and −1.7, and r²SCAN −0.6 and −2.5. All were low for oxides with empty d shells, and TASK averaged −0.7 in oxides and fluorides. VASP gives the levels, and our own scripts find the band edges. Any check in GPAW calls Libxc through a wrapper of our own for LAK and HLE17, and makes some of its PAW files afresh.", "caveats": ["Our PAW files hold the 4f electrons of Er in the core, as those of a trivalent ion, so its 4f moments and levels are left out unless a method treats that shell by name."]}, "notes": ["Its times may leave out other runs that it had begun."], "structure": {"cell": {"a": 19.251, "b": 10.324, "c": 12.657}, "sites": [["Ba", "4c", 0, 0.117, 0.25], ["Ba", "8d", 0.2269, 0.2103, 0.6086], ["Er", "8d", 0.0731, 0.3721, 0.8874], ["P", "8d", 0.102, 0.495, 0.14], ["P", "8d", 0.131, 0.0643, 0.9514], ["S", "8d", 0.0159, 0.3881, 0.0984], ["S", "8d", 0.0321, 0.1217, 0.9152], ["S", "8d", 0.068, 0.3209, 0.6706], ["S", "8d", 0.1472, 0.0709, 0.1125], ["S", "8d", 0.1499, 0.1138, 0.3938], ["S", "8d", 0.1512, 0.4339, 0.2701], ["S", "8d", 0.1666, 0.4955, 0.5138], ["S", "8d", 0.191, 0.2106, 0.8854]], "relaxed_in": "r²SCAN", "starting_structure": "a measured one from the Crystallography Open Database"}, "notes_on_the_results": {"notes": ["It was stopped before it finished."]}, "run_times": {"this_calculation": ["VASP, LAK ground state and band-edge search, unfinished (100 atoms, 4 k-points): 8.0 h on 60 vCPUs (AMD EPYC)."]}}